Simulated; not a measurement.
{"formula": "Ag3MnI2F6", "space_group": "C2/m", "property": "magnetic ground state among collinear orders", "method": {"name": "r²SCAN+U (U = 1.7 eV on Mn)", "program": "dft", "known_error": "On oxides and halides with a U in our tests, it told rightly whether a magnet has a net moment or is an antiferromagnet in 158 of 184, missed measured ordered moments by 0.3 μB on average, and gave an order to 10 of 11 that really have none. Its competing phases and elements may have used any of our builds. Put on one zero, their energies agreed within 0.13 meV per atom in nine of ten, but about one magnetic run in fifty ended in another state."}, "notes": ["The moments are spins alone, and a site's is that within a sphere whose radius is about 0.4 of its atom's shortest bond.", "A label such as Ag1 counts that element's sites, in the structure's order.", "The values with spin–orbit coupling rest on a further run, with no atom moved and the spins started along c. All the others leave it out.", "The polarisation is averaged over about 0.1 eV.", "Moments that are too large can reverse the polarisation's sign, as they do in iron."], "caution": "Some of these results are doubtful; see the notes after them.", "structure": {"cell": {"a": 12.724, "b": 6.409, "c": 5.512, "beta": 91.13}, "sites": [["Ag", "2a", 0, 0, 0], ["Ag", "4f", 0.25, 0.25, 0.5], ["Mn", "2d", 0, 0.5, 0.5], ["I", "4i", 0.2055, 0, 0.889], ["F", "4i", 0.3816, 0, 0.3099], ["F", "8j", 0.0604, 0.2967, 0.3175]], "relaxed_in": "r²SCAN+U (U = 1.7 eV on Mn)", "starting_structure": "a calculated one from the Alexandria database"}, "values": {"magnetic_order": "ferromagnetic", "kind_of_order_is_decided_in_this_method": true, "net_moment_μB_per_formula_unit": 2.61, "magnetisation_T": 0.14, "site_moments_μB": {"Ag1": -0.04, "Ag2": -0.05, "Mn": 2.53, "I": -0.06}, "spin_polarisation_at_fermi_level_percent": 19, "with_spin_orbit": {"sizes_of_spin_moments_μB": {"Mn": 2.53}, "net_spin_moment_μB_per_formula_unit": 2.68}, "without_it_on_the_same_k_points": {"sizes_of_spin_moments_μB": {"Mn": 2.53}, "net_spin_moment_μB_per_formula_unit": 2.58}, "list_of_orders": [{"order": "parallel spins", "energy_meV_per_magnetic_atom": 0}, {"order": "spins opposed in all of the Mn–Mn pairs at 5.51 Å, all at 6.41 Å and half at 7.12 Å", "energy_meV_per_magnetic_atom": 5.6}, {"order": "spins opposed in none of the Mn–Mn pairs at 5.51 Å, none at 6.41 Å and all at 7.12 Å", "energy_meV_per_magnetic_atom": 5.6}, {"order": "spins opposed in all of the Mn–Mn pairs at 5.51 Å, none at 6.41 Å and none at 7.12 Å", "energy_meV_per_magnetic_atom": 6.7}]}, "ground_state": {"method": "r²SCAN+U", "program": "dft", "energy_above_hull_meV_per_atom": 57}, "notes_on_the_results": {"notes": ["By their coarse meshes of k-points, the list's energies can be several meV off.", "This is the lowest state found from 18 collinear starts. The list's distances and energies, per Mn, are from rougher runs with fewer k-points, on the structure relaxed from parallel spins. With the full k-points, and relaxed only where that promised a gain, the best other state lies 4.9 meV per Mn higher. The list leaves out further states, from +9.9 up.", "The electrons with a U may settle in several states, and this is the lowest that a search found in this cell.", "The ground state's Fermi level lies about 0.6 eV below a gap of about 1.1 eV, with 1 hole between them for every 12 atoms.", "The crystal comes out as a metal with its U, which suits insulators: a U favours moments, and an order of charges or orbitals that would open a gap can be missed."]}}